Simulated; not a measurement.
{"formula": "IrCu4Zn4", "space_group": "I4/mmm", "property": "Mössbauer parameters", "of": {"nucleus": "193Ir"}, "method": {"name": "r²SCAN", "program": "dft", "known_error": "These runs use's own PAW data, which differ from the ground state's."}, "notes": ["Spin–orbit coupling is left out, which can move the gradients at and beside Ir. In our tests it moved some heavy elements' by next to nothing, and Bi's in Bi₂Se₃ by over half."], "structure": {"cell": {"a": 7.797, "c": 3.75}, "sites": [["Ir", "2a", 0, 0, 0], ["Cu", "8i", 0.3398, 0, 0], ["Zn", "8h", 0.3325, 0.3325, 0]], "relaxed_in": "r²SCAN", "starting_structure": "a calculated one from the Alexandria database"}, "values": {"sites": {"Ir": {"isomer_shift_mm_per_s": -0.52, "quadrupole_splitting_mm_per_s": 1.23, "Vzz_1e21_V_per_m2": 7.99, "asymmetry": 0, "Vzz_axis": "along c"}}}, "ground_state": {"method": "r²SCAN", "program": "dft", "energy_above_hull_meV_per_atom": 57, "magnetic_order": "none"}, "notes_on_the_results": {"notes": ["The parameters are for atoms at rest. Velocities are for the γ ray of 73 keV. The splitting has the sign of eQVzz, for the ground level's tabulated quadrupole moment Q of +751 mb (Stone, IAEA, INDC(NDS)-0833, 2021).", "By Löwdin's projections in the DFT code, Ir's d orbitals hold 8.61 electrons, and dxy + dx²−y² − (dxz + dyz)/2 − dz² is −0.03, with z along the axis of Vzz. These counts move charge from anions to cations, so they compare only between sites with like neighbours, and to about 0.03 electron. A positive imbalance makes Vzz more positive, but uneven p orbitals, which aren't counted, often outweigh it.", "The isomer shift is against Ir metal, from the density at the nucleus by a straight line that is fitted to the measured shifts of 7 sites. So few sites make the known error itself unsure, and five of them are complex ions, which we calculated in salts of our own choice."]}, "run_times": {"this_property": ["r²SCAN single point with electric field gradients (9 atoms, 3,993 k-points): 2.1 min on 4 vCPUs (Intel Xeon).", "r²SCAN single point with electric field gradients on a coarser k-mesh as a check (9 atoms, 1,536 k-points): 42 s on 4 vCPUs (Intel Xeon).", "r²SCAN single point (9 atoms, 1,029 k-points): 31 s on 4 vCPUs (Intel Xeon).", "Together these used 13 vCPU-minutes."]}}